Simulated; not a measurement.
{"formula": "CrWN2", "space_group": "Amm2", "property": "magnetocrystalline anisotropy and orbital moments", "method": {"name": "r²SCAN with spin–orbit coupling, in the projected form, by second variation, summed by tetrahedra", "program": "dft", "known_error": "On 20 ferromagnetic metals in our tests, given their measured structures and orders, it had the measured easy direction for 16 and the anisotropy constant within a factor of two for 10, but another order can reverse its sign. r²SCAN has no unique form for spins that can tilt. On 60 random magnets with small cells, in the DFT code but with smearing, older PAW data and coarser k-meshes, the spin–orbit part in its multicollinear form, which we trust less, differed from the projected form's by a median of 21%, and had the other sign for 6. In the projected form, second variation came within 10% of self-consistent runs for 56 of the 58 of those that had both."}, "notes": ["These values belong to the calculated collinear order, which may well not be the real one, and another order would have others.", "With so heavy an element, second variation can be a third off a self-consistent result.", "The remaining notes are on the crystal's structure and ground state.", "r²SCAN can give a metal moments that are too large, or that the real one lacks, and can choose the wrong order."], "caution": "The crystal's structure or ground state is in some doubt; see the notes after the results.", "values": {"anisotropy_constant_MJ_per_m3": 1.0, "anisotropy_energy_meV_per_magnetic_atom": 0.25, "easy_axis": "c", "hard_axis": "a", "direction_is_clear_of_the_k_point_error": true, "orbital_moments_μB": {"spins along c": {"Cr": -0.01, "W": -0.001}, "spins along b": {"Cr": -0.012, "W": -0.003}}}, "structure": {"cell": {"a": 5.594, "b": 2.855, "c": 5.096}, "sites": [["Cr", "2a", 0, 0, 0], ["W", "2b", 0.5, 0, 0.1444], ["N", "4c", 0.2707, 0, 0.4738]], "relaxed_in": "r²SCAN", "starting_structure": "a calculated one from the Materials Project"}, "ground_state": {"method": "r²SCAN", "program": "dft", "energy_above_hull_meV_per_atom": 46, "magnetic_order": "antiferromagnetic"}, "notes_on_the_results": {"notes": ["In the calculated order, spins are parallel out to 2.86 Å, and opposed in all of the Cr–Cr pairs at 2.92 Å. The real crystal's pattern can be another.", "Spin–orbit coupling is added to the collinear state by second variation. In r²SCAN the spin moments within atomic spheres are Cr ±2.84, W ±0.04, N ±0.03 μB.", "The easiest direction is c. Spins along b cost 0.253 meV per magnetic atom more, and along a, the hardest, 0.511. The barrier between the first two is K = 1.00 MJ/m³, to within about 0.04 from the k-points and how they are summed.", "In meV per magnetic atom, the energy along b less that along c is made of +0.379 from spin–orbit coupling in second variation with smearing, +0.000 from removing the smearing and −0.126 from the dipolar fields between the atoms (without a sample's shape). Half the change in each element's spin–orbit energy is Cr +0.125, W +0.262, N −0.001. That splits what two elements cause together equally between them, and would add up to the first part if second order were exact.", "Orbital moments are means over a site's atoms, projected on orthogonalised (Löwdin) atomic orbitals, in second variation, and positive where parallel to the atom's spin.", "The dipolar part is summed over the spin density of the run without spin–orbit coupling. It leaves out each atom's field on itself, taking an atom to be all the points that lie nearest to it. With touching spheres as the atoms, it would be −0.104 meV per magnetic atom, in place of −0.126.", "In its projected form, r²SCAN sees the spin density only along the direction that is being tested, so a tilt of the spins away from that direction has no exchange field.", "The finest k-mesh has 4,000 points. The directions' energies are summed on it by tetrahedra, which have no smearing but converge more slowly with the k-mesh. The density, the spin and orbital moments and the elements' shares have a Gaussian smearing of 0.1 eV. The PAW data and the cutoff, of 561 eV, are the defaults of the DFT code.", "The anisotropy is for 0 K, and includes the dipolar energy. We haven't tested the orbital moments against measurements. The anisotropy belongs to the distorted crystal, and can be quite different in space group R3m, with which the relaxation began.", "The remaining notes are on the crystal's structure and ground state.", "The crystal's relaxation began in space group R3m with 4 atoms in the primitive cell, and didn't keep that symmetry.", "The ground state's bands, in r²SCAN, touch or overlap only slightly, and that functional can close a real gap."]}, "run_times": {"this_property": ["r²SCAN single point (8 atoms, 500 k-points, spin-polarised): 21 s on 4 vCPUs (Intel Xeon).", "NumPy and SciPy, dipolar sum over the spin density: 3 s on 4 vCPUs (Intel Xeon).", "r²SCAN single point with force-theorem magnetic anisotropy, continued from the converged state (8 atoms, 500 k-points, 4,000-point k-mesh for the non-self-consistent bands, spin-polarised): 4.5 min on 4 vCPUs (Intel Xeon).", "Together these used 20 vCPU-minutes."]}}